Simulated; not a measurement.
{"formula": "MnPS4", "space_group": "C2/m", "property": "band gap", "method": {"name": "HSE06, without phonons or spin–orbit coupling", "program": "dft", "known_error": "In our tests HSE06 left no gap in two magnets that are measured to have one of about 1 eV or more."}, "notes": ["The calculation keeps the crystal's symmetry, so it could miss a gap that needs orbitals or charges to order, or atoms to pair.", "The remaining notes are on the crystal's structure and ground state.", "Without a U, r²SCAN+rVV10 can turn an insulating sulfide or selenide with moments into a metal, as r²SCAN did GaV₄S₈ in our tests, though most such metals had no gap in HSE06 either.", "r²SCAN+rVV10 can give a metal moments that are too large, or that the real one lacks, and can choose the wrong order."], "values": {"band_gap_eV": 0.0}, "structure": {"cell": {"a": 12.614, "b": 3.287, "c": 5.768, "beta": 116.07}, "sites": [["Mn", "2a", 0, 0, 0], ["P", "2d", 0, 0.5, 0.5], ["S", "4i", 0.1142, 0, 0.7813], ["S", "4i", 0.3881, 0, 0.7165]], "relaxed_in": "r²SCAN+rVV10", "starting_structure": "a calculated one from the Alexandria database"}, "ground_state": {"method": "r²SCAN+rVV10", "program": "dft", "energy_above_hull_meV_per_atom": 85, "band_gap_eV": 0.0, "magnetic_order": "antiferromagnetic"}, "notes_on_the_results": {"notes": ["The valence and conduction bands overlap, by at least 0.54 eV.", "The remaining notes are on the crystal's structure and ground state.", "Another structure of this formula, one built by analogy in space group C2/m too but 16% larger in volume, lies 67 meV per atom below the crystal."]}, "run_times": {"this_property": ["HSE06 single point with band energies (12 atoms, 72 k-points, bands at 9 k-points, spin-polarised): 5.7 min on 16 vCPUs (AMD EPYC).", "PBEsol+U single point, 6 runs (12 atoms, 18 k-points, spin-polarised): 6 to 8 s each on 4 vCPUs (AMD EPYC), summing to 41 s.", "PBEsol+U search for the lowest filling of the orbitals (12 atoms, 18 k-points, spin-polarised, light settings): 10 s on 4 vCPUs (AMD EPYC).", "HSE06 single point (12 atoms, 72 k-points, spin-polarised): 5.5 min on 16 vCPUs (AMD EPYC).", "Together these used 3.1 vCPU-hours."]}}